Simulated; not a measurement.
{"formula": "PrCd", "space_group": "Pm-3m", "property": "optical response and colour of a metal", "method": {"name": "r²SCAN", "program": "our DFT code", "known_error": "In our tests on 21 metals, its reflectance near 633 nm missed the measured one by 4 percentage points in the median, but by 19 to 28 in copper, TiN and AuAl₂, and in an earlier test by 38 in VN."}, "notes": ["The spectrum is that of independent particles, without local fields or spin–orbit coupling. The free electrons' damping isn't calculated, but taken as 0.1 eV. The transitions between bands are smeared by 0.1 eV, and their lifetimes, which would smooth peaks and dips, are left out.", "A reflectance is a flat surface's at normal incidence, and the colour is that of its mirror reflection in daylight. They and ε are means over polarisations. The film is free-standing and has that mean ε, and the sunlight is AM1.5G. The sphere is far smaller than the wavelength, and a value for a range is a mean over photon energy. The dip is the lowest clear local minimum from 390 to 750 nm, and its place is only rough.", "These are the figures of the magnetic order that is given, and can change much with that order. The plasma energy and colour can be far off if the moments are false. The 4f electrons of Pr are held in the core, so every transition from or to them is missing.", "The lowest plasmon is taken as the first energy at which ε₁ rises through zero with an ε₂ under 2, or under 5 if that zero is sharp. The strongest peak of energy loss can lie far higher. Over 8 eV ε₁ often grazes zero, so the plasmon can be many eV wide, and another zero could have counted. Its energy hasn't been tested against measurement.", "The remaining notes are on the crystal's structure and ground state.", "Pr is calculated as trivalent, with its 4f electrons held in the core, so their moment and levels are left out. Its PAW file is pslibrary's, regenerated with an added f projector that was set by agreement with VASP."], "caution": "The crystal's structure or ground state is in some doubt; see the notes after the results.", "values": {"unscreened_plasma_energy_of_free_electrons_eV": 4.04, "lowest_plasmon_eV": 8.66, "interband_onset_eV": null, "reflectance_percent": {"450 nm": 48, "550 nm": 53, "633 nm": 55, "650 nm": 55}, "permittivity_at_633_nm": {"ε1": -2.6, "ε2": 18}, "dip_in_reflectance": {"wavelength_nm": 460, "reflectance_percent": 48}, "interband_ε2": {"0.5 eV": 27, "0.75 eV": 27, "1 eV": 29, "1.25 eV": 30, "1.5 eV": 20, "2 eV": 17, "3 eV": 11, "5 eV": 5.0}, "plasmonic_quality_−ε1/ε2_at_633_nm": 0.15, "colour_CIELAB": {"L*": 78, "a*": 0, "b*": 5, "C*": 5}, "sunlight_absorbed_by_an_opaque_piece_percent": 44, "daylight_through_a_10_nm_film_percent": 28, "absorption_of_a_small_sphere_in_water_um2_per_um3": {"400 to 700 nm": 19, "700 to 1350 nm": 5.8}, "mean_interband_ε2_from_800_to_2500_nm": 27}, "structure": {"cell": {"a": 3.871}, "sites": [["Pr", "1a", 0, 0, 0], ["Cd", "1b", 0.5, 0.5, 0.5]], "relaxed_in": "r²SCAN", "starting_structure": "a measured one from the Crystallography Open Database"}, "ground_state": {"method": "r²SCAN", "program": "our DFT code", "energy_above_hull_meV_per_atom": 0, "magnetic_order_without_4f_moments": "ferromagnetic"}, "notes_on_the_results": {"notes": ["The mean ε₁ first rises through zero at 0.81 eV, but with an ε₂ of 30 that is too damped to count as a plasmon. The lowest zero that is sharp, or has little loss, is the plasmon at 8.66 eV.", "Up to 8 eV, the mean ε₂ of the transitions between bands has local peaks of 30 at 1.1 eV and 6.1 at 6.0 eV. It is already over 1 at 0.3 eV, the lowest energy that is looked at, so no onset is given. A clear window, in which it stays under 1 just above the plasmon, is looked for only where the plasmon lies under 5 eV.", "Between 0.5 and 5 eV, a small sphere of it in water absorbs with its most prominent peak at 3.60 eV, where its cross-section for each volume is 47 μm² per μm³ and ε is −2.4 + 8.1i. By 5 eV that cross-section has risen further, to 92. The sphere's plasmon needs ε₁ near −3.5 and a small ε₂.", "The remaining notes are on the crystal's structure and ground state.", "DFT often gives a metal weak moments, outside its 4f shells, that the real one lacks, so this one's may not be real."]}, "run_times": {"this_property": ["Our DFT code, r²SCAN single point with independent-particle optics (2 atoms, 3,456 k-points, 22 empty bands, spin-polarised): 2.0 min on 4 vCPUs (AMD EPYC)."]}}